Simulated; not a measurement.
{"formula": "K4GeSe4", "space_group": "P-43n", "property": "point defect", "of": {"defect": "Ge on Se's site", "site": ["Se", "24i", 0.0984, 0.3472, 0.614]}, "method": {"name": "r²SCAN+rVV10 supercell at one k-point, searched from several starting structures in PBEsol, corrected for its size, and set against HSE06's band edges", "program": "VASP 6.6.1, with our DFT code for the band edges and the permittivity, and pydefect 0.10.1 for the correction"}, "notes": ["The remaining notes are on the crystal's structure and ground state.", "The gap in r²SCAN+rVV10 is typically 20 to 30% too narrow, by our tests."], "caution": "Some of these results are doubtful; see the notes after them.", "values": {"stable_charges": null, "transition_levels": null, "formation_energy_with_fermi_level_at_valence_band_top_eV": null, "formation_energy_with_fermi_level_in_mid_gap_eV": null}, "structure": {"cell": {"a": 13.19}, "sites": [["K", "8e", 0.1498, 0.1498, 0.1498], ["K", "24i", 0.089, 0.3507, 0.8677], ["Ge", "2a", 0, 0, 0], ["Ge", "6c", 0.25, 0.5, 0], ["Se", "8e", 0.3969, 0.3969, 0.3969], ["Se", "24i", 0.0984, 0.3472, 0.614]], "relaxed_in": "r²SCAN+rVV10", "starting_structure": "a calculated one from the Materials Project"}, "ground_state": {"method": "r²SCAN+rVV10", "program": "our DFT code", "energy_above_hull_meV_per_atom": 0, "magnetic_order": "none"}, "notes_on_the_results": {"notes": ["Charges from +4 to −2 were calculated, in a supercell of 72 atoms whose images lie 13.2 Å apart. There, at one mean-value k-point, away from Γ, VASP relaxed 26 defect structures with PBEsol, and then, with r²SCAN+rVV10, the best at each charge that the defect held. A relaxation stops, often at its first step in the second functional, once it is predicted to gain under 4 meV more in the first or 8 meV in the second, and that gain is counted. One that runs out of steps may have up to 50 meV left. The size correction (after Kumagai and Oba) uses a static permittivity of 6.6. Of two sites it is on the one that is lowest at a charge of −2, by 0.23 eV in PBEsol. Its other charges were started only there, and on another site its levels may differ.", "The band edges are HSE06's, by our DFT code, 3.2 eV apart. Aligned by the mean electrostatic potential, HSE06's valence-band top lies 0.35 eV below r²SCAN+rVV10's, and its conduction-band bottom 0.26 eV above r²SCAN+rVV10's, whose gap is 2.62 eV with the supercell's settings. Unless it is said below, a deep level stays put while those edges move, so its depth changes by that edge's shift.", "The defect's levels aren't settled, since at a charge of +4 the whole cell rearranged. Started from the same rearrangement, the perfect supercell gains nothing that matters in PBEsol, so the rearrangement is the defect's own, and reaches too far for this cell.", "The study goes on without counting those runs of the defect, so none of the numbers below is settled. That leaves no calculated state at a charge of +4, though one there may be stable. It may lie far lower, so any formation energy below may be far too high, and any charge beyond those that were calculated is a guess. As the Fermi level rises through the gap, the defect's charge goes from +2 to +1, then 0, then −1. (+2/+1) lies 0.54 eV above the valence-band top and 2.69 eV below the conduction-band bottom. (+1/0) lies 1.37 eV above the valence-band top and 1.87 eV below the conduction-band bottom. (0/−1) lies 2.70 eV above the valence-band top and 0.53 eV below the conduction-band bottom.", "At a charge of −1, with one unpaired electron and 63% of the atoms' spin on one Ge, it has 1 Ge at 2.41 Å and 5 K at 3.26 to 3.47 Å, where Se had 1 Ge at 2.36 Å and 5 K at 3.27 to 3.47 Å. At a charge of 0, with two unpaired electrons and 68% of the atoms' spin on one Ge, it has 1 Ge at 2.45 Å and 4 K at 3.35 to 3.52 Å, where Se had 1 Ge at 2.36 Å and 4 K at 3.27 to 3.38 Å. At a charge of +1, with one unpaired electron and 67% of the atoms' spin on one Ge, it has 1 Ge at 2.42 Å, 1 Se at 2.56 Å and 3 K at 3.24 to 3.34 Å, where Se had 1 Ge at 2.36 Å and 5 K at 3.27 to 3.47 Å (of which 2 K are now 3.98 to 4.09 Å away), and lies 1.2 Å off the site. At a charge of +2, it has 2 Se at 2.41 to 2.67 Å and 2 K at 3.06 to 3.48 Å, where Se had 1 Ge at 2.36 Å and 4 K at 3.27 to 3.38 Å (of which 2 K are now 5.11 to 5.16 Å away and 1 Ge is now 2.98 Å away), and lies 2.5 Å off the site.", "Formation energy, not settled: 2.70 eV with the Fermi level in mid-gap (0.79 eV at the valence-band top and 2.17 eV at the conduction-band bottom), under the conditions of growth that favour the defect most, with chemical potentials, counted from the elements at 0 K, of −0.57 eV for Ge and −1.20 eV for Se, in equilibrium with solid K₃GeSe₃ from the Materials Project and solid K₂Se from the Materials Project. Under the conditions that favour it least, it costs 2.13 eV more.", "At a charge of +1 the defect can capture an electron from the conduction-band bottom, which frees 1.87 eV. Its luminescence isn't settled, since its levels aren't, so these numbers are only for information. The atoms then move, by 12.8 amu^½ Å in mass-weighted distance, and give 1.56 eV to phonons, so the emission peaks at 0.30 eV. Of that relaxation, 0.15 eV is the correction for the cell's size, mostly for the ions' polarisation beyond it. The motion and its forces are only those within the cell. By the forces that set off that motion, the phonons' mean energy is 10 meV, and so the Huang–Rhys factor is 160. That makes the band 0.29 eV wide at half its height in the cold, and 0.67 eV at 300 K. The two states' parabolas cross 0.01 eV up, which is the classical barrier to capture without light. Any error in HSE06's gap passes into these energies.", "At a charge of +4 at least one starting structure didn't settle, or rearranged the whole cell, and is left out. Not every starting structure settled in the search for a distortion that traps a hole at a charge of −2, so a lower state at a charge of −1 may have been missed.", "These further numbers aren't settled. A state at a charge of +4 isn't counted, since the whole cell rearranged. If it is counted, then by r²SCAN+rVV10's own states, at +4, +3, +2, +1, 0, −1 and −2, the uncounted state at a charge of +4 misses being stable by 0.01 eV. At a charge of −1 the search for a trapped hole found one that is bound by 3.27 eV, but its level reached the gap's other edge, where this method can't follow it.", "Each charge's spin was chosen at a k-point that splits degenerate levels, and in PBEsol unless another came close there, so a higher one may be the true one. At a charge of +2 it has moved so far that it is really an interstitial beside a vacancy. Only the nearest neighbours are listed, so longer bonds may be left out."], "on_the_method": {"known_error": "This sort of defect wasn't checked systematically, but donors' levels deeper than 0.1 eV were 0.4 eV from measured ones on average, and anion vacancies' 0.6 eV; formation energies were 0.5 eV off for Schottky and Frenkel pairs, nearly all in halides, and a like calculation of neutral oxygen vacancies was 0.8 eV off."}}, "run_times": {"this_property": ["Our DFT code, r²SCAN single point (72 atoms, 4 k-points): 59 s on 4 vCPUs (Intel Xeon).", "Our DFT code, r²SCAN single point (72 atoms, 3×3×3 k-mesh): 55 s on 16 vCPUs (Intel Xeon).", "Our DFT code, r²SCAN single point with band energies, 4 runs (72 atoms): from 40 s (4 k-points, bands at 7 k-points) to 63 s (4 k-points, bands at 6 k-points) on 16 vCPUs (Intel Xeon), summing to 3.5 min.", "Our DFT code, HSE06 single point with band energies (72 atoms, 4 k-points, bands at 1 k-point): 46 min on 32 vCPUs (Intel Xeon).", "Our DFT code, r²SCAN DFPT Γ-point phonons, permittivity and Born charges with their ground state (72 atoms, 2×2×2 k-mesh, 4×4×4 k-mesh for the field's response in a reduced basis): 2.3 h on 32 vCPUs (Intel Xeon).", "pydefect, finite-size charge corrections, 33 runs: 2 to 4 s each on 4 vCPUs, summing to 94 s.", "Its runs, timed or not, include those on the perfect crystal, and any on an element, but not those behind its hull of competing phases."]}}